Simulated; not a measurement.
{"material": "amorphous SiO₂/largely crystalline HfO₂ with an oxide layer of 50% Ca and 50% Pb", "family": "dipole layers between amorphous silica and largely crystalline hafnia", "design": {"dopant": "Ca", "codopant": "Pb", "share": 50}, "added_cations_1e14_per_cm2": {"Ca": 3.63, "Pb": 3.63}, "method": "Learned potentials made this structure. NEP89 quenched the two films, and PET-MAD relaxed them, and then, with every mass set to 25 u, melted the middle of the stack at 5000 K, held it at 3200 K for 4.5 ps, cooled it to 1400 K in 9 ps and then to 100 K, and relaxed it. r²SCAN at 500 eV (PAW, Γ point, dipole correction) then relaxed it for up to 12 steps, towards 0.12 eV/Å. Atoms tagged 0 stayed where the potentials put them, and those tagged 2 moved as one body. The undoped stacks' and crystalline oxides' values were calculated beforehand in the DFT code, with the same PAW files. A threshold shift is the vacuum step of a blank, which is the same stack with a layer of HfO₂, less this stack's.", "check_against_measurements": "This method missed its check: for six elements, differences between mean shifts were 0.32 V off, where 0.25 was allowed and predicting no change gives 0.44. That supports a large change's direction, and not its size. The other quantities are unchecked. No measured shift was compared for Ca. No measured shift was compared for Pb.", "limits": "There is no silicon channel, gate metal or fixed charge, and the layer was put at the interface by hand. The potentials have no explicit long-range electrostatics. PET-MAD's energies favour large dipoles more than r²SCAN's do, so it probably exaggerates differences between layers. The slab's free faces can set its gap. The melt's height is fixed by an assumed volume for each oxide, which the added thickness mostly repeats.", "note": "This is one small glass. Its step scatters from glass to glass by 0.6 to 1.2 V, depending on the layer, so only the mean of many is a prediction. A state's shares are as the DFT code divides it among the atoms, and another division would give other shares.", "zero_of_the_shifts": "The blank only adds HfO₂ to HfO₂, which should shift nothing, yet its vacuum step lies 0.26 ± 0.05 V from that of the stack with no layer, for an unknown cause. So the zero of these shifts is unsure by about that much, and those from the blank were mostly more negative than the measured ones.", "threshold_shift_of_all_cells_V": {"mean": -0.841, "standard_error": 0.073, "cells": 128, "mean_from_the_stack_with_no_layer": -0.576}, "r2SCAN": {"vacuum_step_hafnia_less_silica_eV": -1.114, "slab_gap_eV": 3.692, "highest_filled_state_shares": {"O": 0.73, "Si": 0.02, "Hf": 0.02, "Pb": 0.23, "Ca": 0.01}, "lowest_empty_state_shares": {"O": 0.44, "Si": 0.01, "Hf": 0.11, "Pb": 0.39, "Ca": 0.05}, "threshold_shift_V": -0.176, "largest_force_left_eV_per_angstrom": 0.316, "dopants": {"Ca": {"effective_coordination_number": 4.26, "oxygen_bond_angstrom": 2.291, "share_of_its_oxygens_on_Si": 0.62, "share_of_its_oxygens_on_Hf": 0.38}, "Pb": {"effective_coordination_number": 3.41, "oxygen_bond_angstrom": 2.352, "share_of_its_oxygens_on_Si": 0.38, "share_of_its_oxygens_on_Hf": 0.62}}, "Si_O_Si_bridges": 44, "oxygens_on_one_Si": 8, "O_O_bonds": 0}, "structure_from_the_learned_potentials": {"cell_angstrom": [10.5, 10.5, 29.0], "elements": "O O O Si O Si Si Si Si O O O Si O O Si O O Si O Si O O Si O Si O Si O Si O O O O O Si O O Si O Si O O O O O O Si O O O O O O O Si O Si Si Si Si O Si O O O O O Si O O O O Hf O Hf Hf O O O O O O O O O Hf Hf O O O Hf O Hf O O O O Hf O Hf O O O Hf O Hf Hf O O O O Hf Hf Hf O Hf Hf O Hf O O O Hf Hf Hf O O O Hf O Hf O O O O O O O O Hf O O O Pb O O O Ca O O O O Pb Ca Pb O Pb Ca Ca", "tags": "1010011110010111110000110000100011111101010100100001000111101011010101002212212212222111212111222221221121112122122111121111221212211121211112221111111111111111", "positions_angstrom": [[2.362, 7.684, 10.734], [8.64, 5.703, 7.594], [2.471, 9.872, 9.276], [5.654, 4.928, 6.784], [6.681, 10.021, 8.894], [6.277, 1.092, 9.19], [9.546, 6.6, 12.501], [1.898, 6.272, 11.466], [1.429, 4.709, 9.249], [6.353, 4.644, 8.231], [8.553, 8.902, 7.476], [1.526, 2.71, 12.172], [1.719, 0.686, 8.575], [0.73, 9.93, 11.872], [5.986, 6.3, 10.876], [9.778, 9.528, 11.426], [5.2, 1.557, 10.38], [8.629, 0.008, 12.112], [2.967, 1.622, 6.006], [2.766, 3.223, 5.695], [8.082, 9.222, 8.973], [2.188, 3.916, 8.064], [7.427, 7.9, 9.671], [0.524, 2.602, 10.941], [8.873, 7.211, 5.447], [7.969, 4.474, 8.441], [9.904, 9.843, 5.435], [2.728, 4.519, 6.649], [8.177, 5.7, 12.295], [0.227, 0.651, 5.976], [0.451, 7.987, 6.817], [4.494, 1.259, 5.513], [9.537, 2.311, 11.516], [9.39, 9.663, 9.826], [8.129, 4.65, 10.012], [3.051, 8.327, 9.397], [1.279, 1.491, 9.917], [4.423, 7.592, 13.546], [8.563, 2.838, 6.053], [4.34, 2.415, 12.777], [8.208, 5.837, 6.023], [7.671, 1.578, 9.922], [2.876, 1.287, 7.6], [6.933, 1.786, 12.426], [8.455, 3.114, 7.667], [5.592, 3.574, 5.919], [0.259, 6.183, 11.501], [9.53, 8.482, 6.263], [0.432, 0.506, 7.592], [6.58, 5.996, 5.976], [1.726, 0.815, 5.314], [6.77, 6.412, 17.964], [4.114, 5.325, 6.91], [0.811, 6.047, 8.603], [7.326, 1.817, 5.638], [5.991, 7.852, 10.448], [4.077, 10.126, 13.213], [5.58, 2.455, 11.775], [5.231, 8.947, 13.204], [1.43, 6.865, 7.351], [8.199, 1.435, 11.476], [1.761, 5.754, 6.2], [7.11, 5.177, 11.179], [0.275, 3.804, 9.885], [8.563, 4.352, 5.368], [2.41, 6.01, 12.947], [5.712, 1.647, 7.752], [4.657, 8.236, 9.583], [5.797, 2.002, 6.181], [5.974, 8.829, 11.739], [2.737, 7.598, 7.981], [9.898, 2.016, 5.672], [8.262, 2.991, 21.873], [9.736, 9.99, 23.257], [4.246, 8.234, 19.733], [9.738, 2.99, 23.257], [1.899, 8.24, 22.154], [6.833, 8.22, 19.976], [0.532, 4.738, 23.625], [3.012, 6.49, 21.87], [9.186, 9.647, 18.767], [5.733, 6.492, 21.676], [8.591, 1.242, 23.686], [3.34, 4.74, 23.684], [8.26, 6.494, 21.874], [3.039, 7.979, 16.075], [5.528, 2.954, 19.496], [3.053, 4.66, 17.88], [0.531, 8.241, 23.628], [9.227, 4.534, 16.698], [5.732, 9.991, 21.676], [5.428, 9.965, 19.526], [4.406, 4.687, 19.603], [0.437, 6.312, 19.554], [0.485, 2.99, 21.669], [5.78, 1.24, 23.633], [3.014, 2.991, 21.869], [8.591, 8.243, 23.686], [4.486, 2.989, 23.26], [4.123, 9.918, 17.873], [7.149, 1.242, 22.161], [3.338, 1.241, 23.683], [1.588, 10.038, 17.944], [1.71, 1.267, 20.013], [7.15, 4.741, 22.16], [8.902, 1.347, 16.483], [5.427, 6.483, 19.562], [0.428, 10.159, 19.534], [0.483, 9.989, 21.67], [6.898, 4.8, 20.06], [0.483, 6.491, 21.671], [8.592, 4.743, 23.685], [7.91, 8.243, 18.04], [7.147, 8.242, 22.163], [1.901, 4.739, 22.154], [3.107, 1.217, 15.901], [3.046, 1.201, 17.85], [2.892, 8.286, 18.068], [9.753, 1.512, 19.318], [4.483, 9.99, 23.26], [1.355, 8.224, 19.881], [7.157, 2.986, 18.169], [9.71, 4.508, 19.547], [8.096, 1.05, 18.254], [1.9, 1.241, 22.153], [9.736, 6.491, 23.257], [3.228, 4.801, 15.881], [5.78, 4.74, 23.63], [1.56, 2.992, 17.818], [4.483, 6.489, 23.26], [5.735, 2.99, 21.675], [8.111, 4.848, 18.347], [6.901, 1.166, 20.03], [6.758, 10.009, 17.919], [3.338, 8.24, 23.682], [4.076, 6.504, 17.958], [0.531, 1.241, 23.625], [4.395, 1.23, 19.603], [4.232, 2.956, 17.827], [9.281, 6.781, 18.552], [0.566, 2.998, 19.583], [3.011, 9.991, 21.87], [8.26, 9.992, 21.873], [5.779, 8.24, 23.635], [2.304, 8.28, 13.992], [1.745, 4.729, 19.986], [9.167, 8.142, 12.054], [6.1, 3.957, 11.511], [2.664, 0.688, 11.795], [8.621, 8.166, 16.242], [1.484, 6.358, 17.868], [2.446, 5.115, 10.441], [9.923, 6.738, 14.038], [4.792, 6.524, 15.66], [8.446, 9.052, 14.274], [5.069, 1.036, 14.925], [6.308, 9.342, 14.326], [10.288, 2.807, 15.813], [2.817, 3.928, 13.7], [10.209, 6.544, 16.215]]}, "structure_after_r2SCAN": {"cell_angstrom": [10.5, 10.5, 29.0], "elements": "O O O Si O Si Si Si Si O O O Si O O Si O O Si O Si O O Si O Si O Si O Si O O O O O Si O O Si O Si O O O O O O Si O O O O O O O Si O Si Si Si Si O Si O O O O O Si O O O O Hf O Hf Hf O O O O O O O O O Hf Hf O O O Hf O Hf O O O O Hf O Hf O O O Hf O Hf Hf O O O O Hf Hf Hf O Hf Hf O Hf O O O Hf Hf Hf O O O Hf O Hf O O O O O O O O Hf O O O Pb O O O Ca O O O O Pb Ca Pb O Pb Ca Ca", "tags": "1010011110010111110000110000100011111101010100100001000111101011010101002212212212222111212111222221221121112122122111121111221212211121211112221111111111111111", "positions_angstrom": [[2.379, 7.73, 10.684], [8.64, 5.703, 7.594], [2.497, 9.896, 9.265], [5.654, 4.928, 6.784], [6.681, 10.021, 8.894], [6.278, 1.086, 9.174], [9.596, 6.515, 12.461], [1.904, 6.349, 11.42], [1.42, 4.706, 9.253], [6.353, 4.644, 8.231], [8.553, 8.902, 7.476], [1.426, 2.623, 12.132], [1.719, 0.686, 8.575], [0.697, 9.928, 11.891], [5.96, 6.241, 10.794], [9.742, 9.485, 11.51], [5.188, 1.554, 10.32], [8.582, -0.014, 12.122], [2.967, 1.622, 6.006], [2.766, 3.223, 5.695], [8.082, 9.222, 8.973], [2.188, 3.916, 8.064], [7.421, 7.887, 9.652], [0.441, 2.565, 10.894], [8.873, 7.211, 5.447], [7.969, 4.474, 8.441], [9.904, 9.843, 5.435], [2.728, 4.519, 6.649], [8.165, 5.716, 12.239], [0.227, 0.651, 5.976], [0.451, 7.987, 6.817], [4.494, 1.259, 5.513], [9.466, 2.307, 11.499], [9.373, 9.576, 9.889], [8.128, 4.611, 10.008], [3.085, 8.353, 9.371], [1.216, 1.471, 9.886], [4.485, 7.698, 13.802], [8.563, 2.838, 6.053], [4.239, 2.407, 12.62], [8.208, 5.837, 6.023], [7.669, 1.557, 9.908], [2.876, 1.287, 7.6], [6.862, 1.743, 12.399], [8.455, 3.114, 7.667], [5.592, 3.574, 5.919], [0.265, 6.27, 11.356], [9.53, 8.482, 6.263], [0.432, 0.506, 7.592], [6.58, 5.996, 5.976], [1.726, 0.815, 5.314], [6.63, 5.29, 17.594], [4.114, 5.325, 6.91], [0.811, 6.047, 8.603], [7.326, 1.817, 5.638], [5.999, 7.813, 10.444], [4.103, 10.121, 12.975], [5.538, 2.433, 11.717], [5.248, 8.99, 13.211], [1.43, 6.865, 7.351], [8.146, 1.4, 11.475], [1.761, 5.754, 6.2], [7.095, 5.15, 11.153], [0.252, 3.795, 9.863], [8.563, 4.352, 5.368], [2.478, 6.119, 12.876], [5.712, 1.647, 7.752], [4.685, 8.271, 9.582], [5.797, 2.002, 6.181], [6.037, 8.683, 11.799], [2.737, 7.598, 7.981], [9.898, 2.016, 5.672], [8.127, 1.849, 21.537], [9.601, 8.848, 22.921], [4.111, 7.073, 19.501], [9.603, 1.848, 22.921], [1.764, 7.098, 21.818], [6.695, 7.081, 19.644], [0.397, 3.596, 23.289], [2.877, 5.348, 21.534], [9.009, 8.526, 18.48], [5.598, 5.35, 21.34], [8.456, 0.099, 23.35], [3.205, 3.598, 23.348], [8.126, 5.351, 21.537], [2.698, 6.94, 15.891], [5.42, 1.845, 19.148], [2.929, 3.582, 17.514], [0.396, 7.098, 23.292], [9.097, 3.469, 16.302], [5.597, 8.848, 21.34], [5.297, 8.827, 19.226], [4.277, 3.571, 19.239], [0.265, 5.148, 19.23], [0.35, 1.847, 21.333], [5.645, 0.097, 23.296], [2.879, 1.848, 21.533], [8.456, 7.1, 23.35], [4.351, 1.847, 22.924], [3.933, 8.756, 17.678], [7.014, 0.099, 21.825], [3.204, 0.099, 23.347], [1.402, 8.925, 17.624], [1.587, 0.141, 19.662], [7.016, 3.599, 21.823], [8.823, 0.099, 16.107], [5.309, 5.354, 19.227], [0.256, 9.049, 19.206], [0.348, 8.847, 21.334], [6.777, 3.661, 19.699], [0.348, 5.348, 21.335], [8.457, 3.6, 23.349], [7.751, 7.126, 17.711], [7.012, 7.099, 21.827], [1.766, 3.596, 21.818], [3.047, 0.004, 15.683], [2.908, 0.056, 17.621], [2.701, 7.146, 17.89], [9.632, 0.394, 18.938], [4.348, 8.847, 22.924], [1.194, 7.086, 19.54], [7.038, 1.851, 17.787], [9.57, 3.367, 19.147], [7.957, -0.08, 17.919], [1.765, 0.098, 21.817], [9.602, 5.348, 22.921], [3.1, 3.804, 15.569], [5.646, 3.597, 23.294], [1.414, 1.898, 17.472], [4.349, 5.346, 22.924], [5.6, 1.847, 21.339], [7.974, 3.732, 17.943], [6.791, 0.047, 19.692], [6.596, 8.895, 17.603], [3.204, 7.098, 23.346], [3.96, 5.443, 17.622], [0.396, 0.099, 23.289], [4.291, 0.125, 19.299], [4.098, 1.824, 17.487], [9.146, 5.675, 18.183], [0.442, 1.875, 19.254], [2.876, 8.848, 21.534], [8.125, 8.849, 21.537], [5.644, 7.098, 23.299], [2.322, 8.33, 14.182], [1.595, 3.587, 19.678], [9.225, 8.123, 12.289], [6.103, 3.931, 11.517], [2.609, 0.621, 11.717], [8.382, 7.215, 15.903], [1.349, 5.175, 17.584], [2.428, 5.114, 10.453], [10.168, 6.25, 13.892], [4.551, 5.805, 15.325], [8.352, 8.986, 14.522], [4.871, 0.98, 14.849], [6.289, 9.601, 14.282], [10.228, 1.731, 15.508], [2.716, 3.927, 13.312], [10.078, 5.605, 15.905]]}, "run_times": ["melt and quench of 2 cells with the learned potential PET-MAD, 64 runs (160 atoms): 2,418 to 5,605 s each on 4 vCPUs (AMD EPYC, Intel Xeon).", "r²SCAN relaxation, 128 runs (160 atoms): 101 to 1,026 s each on 16 vCPUs (AMD EPYC, Intel Xeon).", "HSE06 single point, 4 runs (160 atoms): 413 to 654 s each on 16 vCPUs (AMD EPYC)."]}